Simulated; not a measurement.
{"formula": "Au2MnAl", "space_group": "P4/mmm", "property": "relaxed structure and formation energy", "method": {"name": "r²SCAN", "program": "our DFT code", "known_error": "On magnetic metals in our tests, it missed measured formation enthalpies by 0.08 eV per atom and volumes by 2% on average. Its competing phases and elements may have used any of our builds. Put on one zero, their energies agreed within 0.13 meV per atom in nine of ten, but about one magnetic run in fifty ended in another state."}, "notes": ["A learned potential took the relaxation's first steps, and DFT finished it. No distortion of lower symmetry was looked for, except any that an order of spins or orbitals brings, so the crystal may be unstable against one.", "The values with spin–orbit coupling rest on a further run, with no atom moved and the spins started along c. All the others leave it out. In our tests on six compounds, our DFT code and VASP differed by 0.01 eV per atom on average in the coupling's effect on the formation energy.", "The hull is built from a list of measured and predicted phases of these elements, in the same method. Most of those were relaxed by a learned potential and then loosely by DFT, which in a few left the potential's cell as it was.", "In our tests the cohesive energies of 22 transition metals missed by 0.4 eV per atom on average, and a compound carries its elements' errors in proportion.", "The states at the Fermi level are averaged over about 0.1 eV.", "The formation energy is relative to fcc Au, antiferromagnetic δ-Mn (lower in r²SCAN than its usual form) and fcc Al.", "r²SCAN can give a metal moments that are too large, or that the real one lacks, and can choose the wrong order."], "values": {"formation_energy_eV_per_atom": -0.37, "energy_above_hull_meV_per_atom": 14, "cohesive_energy_eV_per_atom": 3.79, "band_gap_eV": 0.0, "states_at_fermi_level_per_eV_per_atom": 0.28, "unenhanced_sommerfeld_coefficient_mJ_per_K2_per_mol_of_atoms": 0.67, "density_g_per_cm3": 12.26, "volume_Å3_per_atom": 16.12, "magnetic_order": "antiferromagnetic", "kind_of_order_is_decided_in_this_method": true, "net_moment_μB_per_formula_unit": 0.0, "formation_energy_with_spin_orbit_eV_per_atom": -0.392, "band_gap_with_spin_orbit_eV": 0.0, "states_at_fermi_level_with_spin_orbit_per_eV_per_atom": 0.28, "dimensions_of_bonding": 3, "is_polar": false, "nearest_neighbours_Å": {"Au–Al": 2.76, "Au–Mn": 2.76}, "neighbours": {"Au": "4 Mn at 2.76 Å, 4 Al at 2.76 Å and 4 Au at 3.06 Å", "Mn": "8 Au at 2.76 Å and 4 Al at 3.06 Å", "Al": "8 Au at 2.76 Å and 4 Mn at 3.06 Å"}, "shortest_distances_of_other_pairs_Å": {"Mn–Mn": 3.44, "Al–Al": 3.44}, "lowest_mixture_of_other_formulas": [{"formula": "Mn2Au3", "space_group": "I4/mmm", "share_of_atoms": 0.625, "formation_energy_eV_per_atom": -0.326, "structure_is_from": "Alexandria"}, {"formula": "AuAl2", "space_group": "Fm-3m", "share_of_atoms": 0.375, "formation_energy_eV_per_atom": -0.483, "structure_is_from": "the Materials Project"}], "energy_above_that_mixture_meV_per_atom": 14}, "measured": ["Measured on Au2MnAl (L21, Fm-3m): saturation moment per atom 1.05 μB (spontaneous magnetisation at 4.2 or 5 K).", "Measured on Au2MnAl (L2_1, Fm-3m): saturation moment per atom 1.05 μB.", "Measured on Au2MnAl (Fm-3m): saturation moment per atom 0.775 μB."], "structure": {"cell": {"a": 4.33, "c": 3.438}, "sites": [["Au", "2e", 0, 0.5, 0.5], ["Mn", "1a", 0, 0, 0], ["Al", "1c", 0.5, 0.5, 0]], "relaxed_in": "r²SCAN", "before_relaxation": {"source": "a calculated one from the Open Quantum Materials Database", "space_group": "P4/mmm", "cell": {"a": 4.364, "c": 3.456}, "sites": [["Au", "2e", 0, 0.5, 0.5], ["Mn", "1a", 0, 0, 0], ["Al", "1c", 0.5, 0.5, 0]]}}, "notes_on_the_results": {"notes": ["Another structure of this formula, one from the Materials Project in space group Fm-3m, lies 1 meV per atom above the crystal, which counts as a tie, and has nearly the same volume."]}, "run_times": {"relaxation_and_ground_state": ["The learned potential PET-OMat, first guess at the structure, which DFT may not use (4 atoms): 14 s on 4 vCPUs (AMD EPYC).", "Our DFT code, r²SCAN single point, 13 runs (spin-polarised): from 5 s (4 atoms, 128 k-points) to 20 s (8 atoms, 384 k-points, light settings) on 4 vCPUs (AMD EPYC), summing to 2.3 min.", "Our DFT code, r²SCAN single point, 3 runs (16 atoms, spin-polarised, light settings): from 8 s (200 k-points) to 18 s (256 k-points) on 16 vCPUs (AMD EPYC), summing to 36 s.", "Our DFT code, r²SCAN relaxation (4 atoms, 588 k-points, spin-polarised, 5 steps): 13 s on 4 vCPUs (AMD EPYC).", "Our DFT code, r²SCAN relaxation, 4 runs (spin-polarised): from 11 s (8 atoms, 300 k-points, 5 steps) to 23 s (8 atoms, 640 k-points, 7 steps) on 16 vCPUs (AMD EPYC), summing to 69 s.", "Our DFT code, r²SCAN single point with band energies (8 atoms, 640 k-points, bands at 165 k-points, spin-polarised): 15 s on 16 vCPUs (AMD EPYC).", "Our DFT code, r²SCAN single point with density of states (8 atoms, 225 k-points, 1,800-point k-mesh for the density of states, spin-polarised): 8 s on 16 vCPUs (AMD EPYC).", "Our DFT code, r²SCAN+SOC single point with density of states (8 atoms, 225 k-points, 1,800-point k-mesh for the density of states): 44 s on 16 vCPUs (AMD EPYC).", "Together these used 57 vCPU-minutes."]}}